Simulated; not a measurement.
{"formula": "TaCoB3", "space_group": "Cmcm", "property": "electric field gradients and quadrupole couplings", "method": {"name": "r²SCAN", "program": "dft", "known_error": "In our tests on 74 crystals, 83 quadrupole couplings of various elements lay typically 10% from the measured ones, and within 25% four times in five, though small ones can be far off."}, "notes": ["The gradients are for atoms at rest. Vzz is the tensor's principal value of largest size. A coupling is the size of eQVzz/h, for the isotope's tabulated quadrupole moment Q (Stone, IAEA, INDC(NDS)-0833, 2021). A site's number counts its element's sites in the structure's order.", "Spin–orbit coupling is left out, which can move the gradients at and beside Ta. In our tests it moved some heavy elements' by next to nothing, and Bi's in Bi₂Se₃ by over half.", "The remaining notes are on the crystal's structure and ground state.", "r²SCAN puts the magnetic metals Cr, Fe and Co too low in energy beside many of their compounds, so one that has been made can seem unstable, most of all where that element is among its competing phases."], "caution": "Some of these results are doubtful; see the notes after them.", "structure": {"cell": {"a": 3.178, "b": 17.725, "c": 3.053}, "sites": [["Ta", "4c", 0, 0.077, 0.25], ["Co", "4c", 0, 0.7947, 0.25], ["B", "4c", 0, 0.3701, 0.25], ["B", "4c", 0, 0.4743, 0.25], ["B", "4c", 0, 0.6824, 0.25]], "relaxed_in": "r²SCAN", "starting_structure": "a calculated one from the Alexandria database"}, "values": {"sites": {"Ta": {"Vzz_1e21_V_per_m2": -7.66, "asymmetry": 0.95, "isotope": "181Ta", "quadrupole_coupling_size_MHz": 587, "highest_NQR_line_MHz": 114}, "Co": {"Vzz_1e21_V_per_m2": 2.99, "asymmetry": 0.35, "isotope": "59Co", "quadrupole_coupling_size_MHz": 30.4, "highest_NQR_line_MHz": 6.43}, "B1": {"Vzz_1e21_V_per_m2": 0.47, "asymmetry": 0.02, "Vzz_axis": "along b (towards a neighbouring B)", "isotope": "11B", "quadrupole_coupling_size_MHz": 0.463, "highest_NQR_line_MHz": 0.232}, "B2": {"Vzz_1e21_V_per_m2": 0.16, "asymmetry": 0.47, "Vzz_axis": "along b (towards a neighbouring B)", "isotope": "11B", "quadrupole_coupling_size_MHz": 0.159, "highest_NQR_line_MHz": 0.082}, "B3": {"Vzz_1e21_V_per_m2": -0.4, "asymmetry": 0.92, "Vzz_axis": "along b (towards a neighbouring Co)", "isotope": "11B", "quadrupole_coupling_size_MHz": 0.388, "highest_NQR_line_MHz": 0.22}}}, "ground_state": {"method": "r²SCAN", "program": "dft", "energy_above_hull_meV_per_atom": 25, "magnetic_order": "none"}, "notes_on_the_results": {"notes": ["By Löwdin's projections, B1's p orbital along the axis of Vzz holds 0.83 electrons, and the two across it 0.92 each on average; B2's p orbital along the axis of Vzz holds 0.84 electrons, and the two across it 0.90 each on average; B3's p orbital along the axis of Vzz holds 0.93 electrons, and the two across it 0.87 each on average. These counts move charge from anions to cations, so they compare only between sites with like neighbours, and to about 0.03 electron. In our tests an imbalance of under 0.2 electron followed the gradient poorly.", "At Ta and Co, a coarser mesh of k-points may change the gradient by up to a quarter, or by 0.04 × 10²¹ V/m² where it is small.", "Where the asymmetry is near 1, Vzz's sign and axis say little."]}, "run_times": {"this_property": ["r²SCAN single point with electric field gradients, 2 runs (10 atoms): 12 s (2,340 k-points) and 19 s (5,120 k-points) on 16 vCPUs (AMD EPYC).", "r²SCAN single point (10 atoms, 1,056 k-points): 25 s on 4 vCPUs (AMD EPYC).", "Together these used 9.9 vCPU-minutes."]}}